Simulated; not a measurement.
{"formula": "Sr2GaRuO6", "space_group": "Fm-3m", "property": "Mössbauer parameters", "of": {"nucleus": "99Ru"}, "method": {"name": "r²SCAN", "program": "dft", "known_error": "In our tests its isomer shifts missed 11 measured ones by 0.06 mm/s on average, of a range of 1.9."}, "notes": ["The parameters are for atoms at rest. Velocities are for the γ ray of 89.4 keV. The coupling is eQVzz, for the excited level's tabulated quadrupole moment Q of +231 mb (Stone, IAEA, INDC(NDS)-0833, 2021).", "The hyperfine field rests on the calculated magnetic order, leaves out its orbital and dipolar parts, which can be as large, and isn't given as a value. In our tests on two oxides, with parallel spins, it was 0.9 and 2.9 times the measured one.", "The isomer shift is against Ru metal, from the density at the nucleus by a straight line that is fitted to the measured shifts of 11 sites. Four of those are complex ions, which we calculated in salts of our own choice. We haven't compared this nucleus's calculated couplings with measured ones.", "The gradients are those of the magnetic state, whose order, uneven filling of the orbitals or slight distortion can give a site a gradient or an asymmetry that the structure's symmetry forbids.", "The gradient at Ru depends on how its open d shell is filled, which spin–orbit coupling, left out here, can change. In our tests on four salts of Fe with nearly degenerate d orbitals, the splittings were mostly 1.6 to 3 times too large.", "The remaining notes are on the crystal's structure and ground state.", "r²SCAN can choose the wrong magnetic order, or give one to a crystal that really has none."], "caution": "The crystal's structure or ground state is in some doubt; see the notes after the results.", "structure": {"cell": {"a": 7.804}, "sites": [["Sr", "8c", 0.25, 0.25, 0.25], ["Ga", "4a", 0, 0, 0], ["Ru", "4b", 0.5, 0.5, 0.5], ["O", "24e", 0.2511, 0, 0]], "relaxed_in": "r²SCAN", "starting_structure": "a calculated one from the Alexandria database"}, "values": {"sites": {"Ru": {"isomer_shift_mm_per_s": 0.03, "quadrupole_coupling_mm_per_s": -0.01, "Vzz_1e21_V_per_m2": -0.145, "asymmetry": 0, "Vzz_axis": "along ⟨100⟩ (towards a neighbouring O)", "contact_hyperfine_field_T": null}}}, "ground_state": {"method": "r²SCAN", "program": "dft", "energy_above_hull_meV_per_atom": 0, "magnetic_order": "antiferromagnetic"}, "notes_on_the_results": {"notes": ["At Ru the calculation gives a contact hyperfine field of size 48.7 T.", "By Löwdin's projections, Ru's d orbitals hold 5.98 electrons, and dxy + dx²−y² − (dxz + dyz)/2 − dz² is −0.01, with z along the axis of Vzz. These counts move charge from anions to cations, so they compare only between sites with like neighbours, and to about 0.03 electron. A positive imbalance makes Vzz more positive, but uneven p orbitals, which aren't counted, often outweigh it.", "The structure's symmetry would allow no gradient at Ru, but the magnetic order, or a distortion too slight to be shown, breaks that symmetry.", "The remaining notes are on the crystal's structure and ground state.", "Without a U, the gap in r²SCAN of a compound with moments on an open d shell can be several times too narrow.", "The ground state leaves out spin–orbit coupling, which is strong on Ru, and can change or remove the moments, and with them the order and any gap."]}, "run_times": {"this_property": ["r²SCAN single point with electric field gradients (20 atoms, 150 k-points, spin-polarised): 43 s on 4 vCPUs (AMD EPYC).", "r²SCAN single point (20 atoms, 150 k-points, spin-polarised): 50 s on 4 vCPUs (AMD EPYC).", "Together these used 6.2 vCPU-minutes."]}}